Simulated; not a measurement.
{"formula": "Hf10Si7", "space_group": "P-31m", "property": "relaxed structure and formation energy", "method": {"name": "r²SCAN", "program": "dft", "known_error": "On alloys and other crystals with few anions or none in our tests, it missed measured formation enthalpies by 0.05 eV per atom and volumes by 1.5% on average. Its competing phases and elements may have used any of our builds. Put on one zero, their energies agreed within 0.13 meV per atom in nine of ten, but about one magnetic run in fifty ended in another state."}, "notes": ["A learned potential took the relaxation's first steps, and DFT finished it. No distortion of lower symmetry was looked for, except any that an order of spins or orbitals brings, so the crystal may be unstable against one.", "The values with spin–orbit coupling rest on a further run, with no atom moved. All the others leave it out.", "The hull is built from a list of measured and predicted phases of these elements, in the same method. Most of those were relaxed by a learned potential and then loosely by DFT, which in a few left the potential's cell as it was.", "In our tests the cohesive energies of 22 transition metals missed by 0.4 eV per atom on average, and a compound carries its elements' errors in proportion.", "The states at the Fermi level are averaged over about 0.1 eV.", "A label such as Hf1 counts that element's sites, in the structure's order.", "The formation energy is relative to hcp Hf and diamond Si.", "Our list of phases has no other structure of this formula, so none was compared."], "structure": {"cell": {"a": 7.967, "c": 5.586}, "sites": [["Hf", "2c", "1/3", "2/3", 0], ["Hf", "2d", "1/3", "2/3", 0.5], ["Hf", "6k", 0.2635, 0, 0.2612], ["Si", "1a", 0, 0, 0], ["Si", "6k", 0.3911, 0, 0.7539]], "relaxed_in": "r²SCAN", "before_relaxation": {"source": "a guess, made by putting other elements into a known structure and scaling its cell", "space_group": "P-31m", "cell": {"a": 8.023, "c": 5.447}, "sites": [["Hf", "2c", "1/3", "2/3", 0], ["Hf", "2d", "1/3", "2/3", 0.5], ["Hf", "6k", 0.2719, 0, 0.2649], ["Si", "1a", 0, 0, 0], ["Si", "6k", 0.3846, 0, 0.7553]]}}, "values": {"formation_energy_eV_per_atom": -0.762, "energy_above_hull_meV_per_atom": 82, "cohesive_energy_eV_per_atom": 6.43, "band_gap_eV": 0.0, "states_at_fermi_level_per_eV_per_atom": 0.41, "unenhanced_sommerfeld_coefficient_mJ_per_K2_per_mol_of_atoms": 0.96, "density_g_per_cm3": 10.71, "volume_Å3_per_atom": 18.06, "magnetic_order": "none", "formation_energy_with_spin_orbit_eV_per_atom": -0.764, "band_gap_with_spin_orbit_eV": 0.0, "states_at_fermi_level_with_spin_orbit_per_eV_per_atom": 0.42, "dimensions_of_bonding": 3, "is_polar": false, "nearest_neighbours_Å": {"Hf–Si": 2.56, "Hf–Hf": 2.79}, "neighbours": {"Hf1": "8 Hf (2 at 2.79 and 6 at 3.31 Å) and 6 Si at 2.82 Å", "Hf2": "8 Hf (2 at 2.79 and 6 at 3.26 Å) and 6 Si at 2.84 Å", "Hf3": "6 Si at 2.56 to 3.01 Å and 10 Hf at 3.26 to 3.64 Å", "Si1": "6 Hf at 2.56 Å [octahedron]", "Si2": "9 Hf at 2.75 to 3.01 Å"}, "shortest_distances_of_other_pairs_Å": {"Si–Si": 3.25}, "lowest_mixture_of_other_formulas": [{"formula": "Hf3Si2", "space_group": "P4/mbm", "share_of_atoms": 0.882, "formation_energy_eV_per_atom": -0.843, "structure_is_from": "the Materials Project"}, {"formula": "HfSi", "space_group": "Pnma", "share_of_atoms": 0.118, "formation_energy_eV_per_atom": -0.857, "structure_is_from": "the Materials Project"}], "energy_above_that_mixture_meV_per_atom": 82}, "notes_on_the_results": {"notes": ["No lower state came from starting with parallel or opposed spins."]}, "run_times": {"relaxation_and_ground_state": ["The learned potential PET-MAD, first guess at the structure, which DFT may not use (17 atoms): 13 s on 4 vCPUs (AMD EPYC).", "r²SCAN single point, 4 runs (17 atoms): from 15 s (175 k-points, light settings) to 22 s (192 k-points, light settings) on 4 vCPUs, summing to 79 s.", "r²SCAN single point, 9 runs: from 9 s (17 atoms, 324 k-points) to 62 s (34 atoms, 96 k-points, spin-polarised, light settings) on 16 vCPUs (AMD EPYC), summing to 3.5 min.", "r²SCAN relaxation (17 atoms, 175 k-points, 5 steps): 15 s on 16 vCPUs (AMD EPYC).", "r²SCAN single point with band energies (17 atoms, 175 k-points, bands at 95 k-points): 20 s on 16 vCPUs (AMD EPYC).", "r²SCAN single point with density of states (17 atoms, 81 k-points, 648-point k-mesh for the density of states): 13 s on 16 vCPUs (AMD EPYC).", "r²SCAN+SOC single point with density of states (17 atoms, 81 k-points, 648-point k-mesh for the density of states): 71 s on 16 vCPUs (AMD EPYC).", "Together these used 94 vCPU-minutes."]}}